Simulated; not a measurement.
{"formula": "YMgRh4Al2", "space_group": "P4/mmm", "property": "orbital make-up of the electronic states", "method": {"name": "r²SCAN, with Löwdin's projections of the states", "program": "our DFT code", "known_error": "In our tests on 61 crystals, our DFT code and VASP agreed within 0.05 eV on a centre and 1 point on a share nine times in ten, but another choice of orbitals often changes a share by 10 to 60% of itself, and typically moves a centre by 0.1 eV, or by 0.3 for an early metal's d and 0.7 for a metal's p."}, "notes": ["Our DFT code projects the states on free atoms' orbitals, made orthogonal by Löwdin's method, and our own script averages over energy, so counts and shares are approximate.", "A shell's centre is the mean energy of the middle 80% of its filled states, over all its element's atoms, and its marks are the means around their 10% and 90% points. Its count includes its share of the bonds, so a formally empty shell has one too.", "Energies are from the Fermi level, and states are counted down to −12 eV, or −17 for Y 4d and Al 3p. A shell may have gaps between its marks, so its centre is a mean and needn't be a level. Weight in a distant band can pull a mark far out, and the centre too.", "Densities of states are of both spins, and are converged to about 5%, except beside narrow peaks and in dips. Those at the Fermi level are averaged over about 0.1 eV, so beside a steep edge they take in its tail.", "The rest of the states lies in shells that aren't named, such as most elements' outer s, or in no orbital, as between the atoms. Most metals' empty p shells aren't projected on, so their neighbours' counts and shares take in part of that weight.", "The d shell of Y is wide enough to take in part of the neighbours' states, so its weight in the filled states and at the Fermi level can be too high."], "values": {"filled_shells": {"Y 4d": {"electrons_per_atom": 2.2, "centre_eV": -3.12, "lower_mark_eV": -5.8, "upper_mark_eV": -0.9}, "Rh 4d": {"electrons_per_atom": 8.5, "centre_eV": -2.46, "lower_mark_eV": -4.1, "upper_mark_eV": -1.1}, "Al 3p": {"electrons_per_atom": 2.1, "centre_eV": -3.32, "lower_mark_eV": -5.2, "upper_mark_eV": -0.9}}, "states_at_the_fermi_level_per_eV_per_atom": 0.23, "mean_states_per_eV_per_atom_in_ranges_from_the_fermi_level": {"−1.5 to 0 eV": 0.73, "−0.3 to 0 eV": 0.29, "0 to 0.3 eV": 0.16, "0 to 1.5 eV": 0.34}, "shares_at_the_fermi_level_percent": {"Rh 4d": 53, "Al 3p": 23, "Y 4d": 9, "the rest": 15}, "states_at_the_fermi_level_per_eV_per_atom_of_its_element": {"Y 4d": 0.16, "Rh 4d": 0.25, "Al 3p": 0.21}}, "structure": {"cell": {"a": 4.399, "c": 6.262}, "sites": [["Y", "1a", 0, 0, 0], ["Mg", "1d", 0.5, 0.5, 0.5], ["Rh", "4i", 0, 0.5, 0.264], ["Al", "1b", 0, 0, 0.5], ["Al", "1c", 0.5, 0.5, 0]], "relaxed_in": "r²SCAN", "starting_structure": "a calculated one from the Open Quantum Materials Database"}, "ground_state": {"method": "r²SCAN", "program": "our DFT code", "energy_above_hull_meV_per_atom": 75, "magnetic_order": "none"}, "notes_on_the_results": {"notes": ["Within 1.5 eV of the Fermi level the density of states, per eV and atom and averaged over about 0.1 eV, is highest (1.61) at the lower end of that range. Within 1.5 eV of the Fermi level it is lowest (0.15) at +0.25 eV."]}, "run_times": {"this_property": ["Our DFT code, r²SCAN single point with density of states (8 atoms, 384 k-points, 2,475-point k-mesh for the density of states): 10 s on 16 vCPUs (AMD EPYC)."]}}